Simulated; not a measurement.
{"formula": "Cu2BeSiTe4", "space_group": "I-42m", "property": "point defect", "of": {"defect": "N on Te's site"}, "method": {"name": "DD-RSH-CAM supercell at one k-point, with the atoms held where r²SCAN+rVV10 left them after a search in PBEsol, and corrected for its size", "program": "VASP 6.6.1, with our DFT code for the band gap and the permittivities, and pydefect 0.10.1 for the correction", "known_error": "Four deep acceptors' levels were 0.4 to 1.2 eV deeper than measured."}, "notes": ["Charges from +1 to −1 were calculated, in a supercell of 48 atoms whose images lie 10.9 Å apart. There, at one mean-value k-point, away from Γ, VASP relaxed eight defect structures with PBEsol, and then, with r²SCAN+rVV10, the best at each charge that the defect held. A relaxation stops, often at its first step in the second functional, once it is predicted to gain under 4 meV more in the first or 8 meV in the second, and that gain is counted. One that runs out of steps may have up to 50 meV left. The size correction (after Kumagai and Oba) uses a static permittivity of 11.9 to 12.0 by axis.", "Only the nearest neighbours are listed, so longer bonds may be left out.", "A shallow level's depth isn't the hybrid's own, since the model takes its mass and permittivity from the study in r²SCAN.", "The remaining notes are on the crystal's structure and ground state.", "The ground state's two gaps alone don't show whether spin–orbit coupling has inverted the bands.", "r²SCAN+rVV10 puts Cu's and Ag's filled d levels too high, so such a compound's gap is typically 0.6 to 1.1 eV too narrow, and can close.", "With spin–orbit coupling a gap in r²SCAN+rVV10 is usually too narrow, unless the bands are inverted, so it needn't be nearer the real one than the gap without."], "caution": "Some of these results are doubtful; see the notes after them.", "structure": {"cell": {"a": 5.786, "c": 11.838}, "sites": [["Cu", "4d", 0, 0.5, 0.25], ["Be", "2a", 0, 0, 0], ["Si", "2b", 0, 0, 0.5], ["Te", "8i", 0.244, 0.244, 0.1245]], "relaxed_in": "r²SCAN+rVV10", "starting_structure": "a calculated one, made by putting other elements into a structure from the Materials Project or the Crystallography Open Database and relaxing it with the learned potential PET-OMat"}, "values": {"host_band_gap_eV": 0.94, "stable_charges": [0, -1], "transition_levels": [{"charges": "0/-1", "above_valence_band_eV": 0.04, "below_conduction_band_eV": 0.91, "kind": "shallow acceptor"}]}, "ground_state": {"method": "r²SCAN+rVV10", "program": "our DFT code", "energy_above_hull_meV_per_atom": 33, "magnetic_order": "none"}, "notes_on_the_results": {"notes": ["VASP then ran DD-RSH-CAM on two of the defect's structures and on the perfect cell, with the atoms held. Those are the states that were stable in r²SCAN or might become so, and the hybrid hasn't tested any other charge. The valence-band top is the perfect cell's highest level, moved by r²SCAN's step from its k-point to the true top, and the gap of 0.9 eV is DD-RSH-CAM's by our DFT code. These values leave out spin–orbit coupling, which narrows the ground state's gap by 0.16 eV. DD-RSH-CAM's share of exact exchange falls from 100% at short range to 9% at long range, which is the inverse of the crystal's electronic permittivity, and is half way between at 0.4 Å. In our tests DD-RSH-CAM gives Cu₂O its measured gap, but makes those of CuCl, CuBr and CuI 0.5 to 0.8 eV too wide.", "As the Fermi level rises through the gap, the defect's charge goes from 0 to −1. (0/−1) is shallow: no deeper state of its hole was found, and a hydrogen-like model with a calculated band mass of 0.37 free-electron masses binds it by roughly 0.035 eV. No positive state was found to be stable in the gap.", "Counting from the valence-band top, the study from r²SCAN+rVV10's energies, in HSE06's gap of 0.8 eV, has (0/−1) shallow, about 0.035 eV from the valence-band top by a hydrogen-like model.", "At a charge of −1, it has 1 Be at 1.64 Å, 1 Si at 1.73 Å and 2 Cu at 2.02 Å, where Te had 1 Be at 2.48 Å, 2 Cu at 2.53 Å and 1 Si at 2.56 Å, and lies 0.4 Å off the site, and one Be atom has moved 0.8 Å towards the defect's site.", "In DD-RSH-CAM some of the charge is in a band at a charge of 0, so that state is left out.", "At a charge of −1, DD-RSH-CAM leaves a force of 0.9 eV/Å, net of any in the perfect cell, on an atom, so that state might gain up to some tenths of an eV by relaxing.", "These further numbers aren't settled. A state at a charge of 0 isn't counted, since some of the charge is in a band. If it is counted, then by DD-RSH-CAM's own states, at 0 and −1, (0/−1) lies 0.08 eV inside the valence band. The energy of so spread a hole depends on the cell. At its one k-point, the perfect crystal's highest filled level lies 0.36 eV below the valence-band top, and the hole gains up to 0.16 eV by exchange with itself."]}, "run_times": {"this_property": ["Our DFT code, r²SCAN DFPT permittivity and Born charges with their ground state (8 atoms, 200 k-points, further k-points of its own for the field's response): 3.0 min on 4 vCPUs (Intel Xeon 6975P-C).", "Our DFT code, RPA@r²SCAN dielectric matrix at one q-point with its ground state (8 atoms, 4 k-points, 827 empty bands, 150 eV screening cutoff): 19 s on 16 vCPUs (AMD EPYC).", "Our DFT code, DD-RSH-CAM single point, 2 runs (8 atoms, 75 k-points): 39 to 50 s each on 16 vCPUs (AMD EPYC).", "Our DFT code, DD-RSH-CAM's screened stand-in single point with band energies (8 atoms, 75 k-points, bands at 3 k-points): 1.7 min on 16 vCPUs (AMD EPYC).", "Our DFT code, r²SCAN single point, 2 runs (8 atoms): 6 s (75 k-points) and 17 s (200 k-points) on 4 vCPUs.", "Our DFT code, r²SCAN single point with band energies, 3 runs (8 atoms): from 8 s (5×5×5 k-mesh, bands at 4 k-points) to 18 s (147 k-points, bands at 71 k-points) on 4 vCPUs, summing to 35 s.", "Our DFT code, HSE06 single point with band energies (8 atoms, 75 k-points, bands at 3 k-points): 89 s on 16 vCPUs (AMD EPYC).", "Our DFT code, HSE06 single point (8 atoms, 75 k-points): 22 s on 16 vCPUs (AMD EPYC).", "Our DFT code, r²SCAN DFPT Γ-point phonons, permittivity and Born charges with their ground state (8 atoms, 200 k-points, further k-points of its own for the field's response): 2.7 min on 4 vCPUs (AMD EPYC 9R45).", "pydefect, finite-size charge corrections, 8 runs: 2 to 3 s each on 4 vCPUs (AMD EPYC), summing to 19 s.", "Its runs, timed or not, include those on the perfect crystal, and the semilocal search for the defect's structures."]}}